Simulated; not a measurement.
{"formula": "ZrCoSb", "space_group": "F-43m", "property": "cell", "units": {"volume": "Å³ per atom", "a": "Å"}, "notes": ["A calculated cell leaves out zero-point and thermal expansion, unless its method names them.", "The starting structure is a calculated one from the Open Quantum Materials Database, with 3 atoms in the primitive cell.", "The ground states with a U are in PBE+U (U = 3.32 eV on Co).", "A method without structure_from relaxed the crystal itself. Its time sums all of its runs on this crystal, with any search of magnetic orders. A method with structure_from starts from that ground state, whose runs its time leaves out, and so does one with relaxed_again_from, which then relaxes the crystal by its own method. Runs on elements and free atoms, which many crystals share, are mostly left out too. Machines differ, so like runs' times can differ severalfold. K-points are counted before symmetry."], "calculated": {"the local density approximation": [{"method": "LDA", "program": "our DFT code", "values": {"volume": 17.77, "a": 5.974}, "vCPU_hours": 0.029, "longest_run": "Our DFT code, LDA single point with band energies (3 atoms, 6×6×6 k-mesh, bands at 47 k-points): 5 s on 4 vCPUs (Intel Xeon)"}], "GGAs": [{"method": "BLYP", "program": "our DFT code", "values": {"volume": 19.78, "a": 6.192}, "vCPU_hours": 0.038, "longest_run": "Our DFT code, BLYP single point (3 atoms, 6×6×6 k-mesh, spin-polarised): 4 s on 4 vCPUs (Intel Xeon)"}, {"method": "PBE", "program": "our DFT code", "values": {"volume": 18.89, "a": 6.097}, "vCPU_hours": 0.037, "longest_run": "Our DFT code, PBE single point (3 atoms, 6×6×6 k-mesh, spin-polarised): 4 s on 4 vCPUs (Intel Xeon)"}, {"method": "PBEsol", "program": "our DFT code", "values": {"volume": 18.2, "a": 6.022}, "vCPU_hours": 0.036, "longest_run": "Our DFT code, PBEsol single point (3 atoms, 9×9×9 k-mesh): 5 s on 4 vCPUs (Intel Xeon)"}, {"method": "revPBE", "program": "our DFT code", "values": {"volume": 19.18, "a": 6.128}, "vCPU_hours": 0.034, "longest_run": "Our DFT code, revPBE single point with band energies (3 atoms, 6×6×6 k-mesh, bands at 47 k-points): 5 s on 4 vCPUs (Intel Xeon)"}, {"method": "RPBE", "program": "our DFT code", "values": {"volume": 19.29, "a": 6.14}, "vCPU_hours": 0.034, "longest_run": "Our DFT code, RPBE single point with band energies (3 atoms, 6×6×6 k-mesh, bands at 47 k-points): 4 s on 4 vCPUs (Intel Xeon)"}], "GGAs with dispersion forces": [{"method": "BEEF-vdW", "program": "VASP 6.6.1", "values": {"volume": 19.06, "a": 6.115}}, {"method": "optB86b-vdW", "program": "VASP 6.6.1", "values": {"volume": 18.54, "a": 6.059}}, {"method": "optB88-vdW", "program": "VASP 6.6.1", "values": {"volume": 18.85, "a": 6.093}}, {"method": "PBE+D3", "program": "our DFT code", "values": {"volume": 18.27, "a": 6.03}, "vCPU_hours": 0.034, "longest_run": "Our DFT code, PBE+D3 single point (3 atoms, 6×6×6 k-mesh, spin-polarised): 4 s on 4 vCPUs (Intel Xeon)"}, {"method": "rev-vdW-DF2", "program": "VASP 6.6.1", "values": {"volume": 18.6, "a": 6.066}}, {"method": "revPBE+D3", "program": "our DFT code", "values": {"volume": 17.99, "a": 5.999}, "vCPU_hours": 0.042, "longest_run": "Our DFT code, revPBE+D3 single point (3 atoms, 6×6×6 k-mesh, spin-polarised): 5 s on 4 vCPUs (Intel Xeon)"}, {"method": "rVV10", "program": "VASP 6.6.1", "values": {"volume": 19.35, "a": 6.147}}, {"method": "vdW-DF-cx", "program": "VASP 6.6.1", "values": {"volume": 18.29, "a": 6.032}}, {"method": "vdW-DF2", "program": "VASP 6.6.1", "values": {"volume": 20.37, "a": 6.253}}, {"method": "vdW-DF3-opt2", "program": "VASP 6.6.1", "values": {"volume": 18.54, "a": 6.059}}], "meta-GGAs": [{"method": "LAK", "program": "VASP 6.6.1", "values": {"volume": 19.44, "a": 6.155}}, {"method": "MS2", "program": "VASP 6.6.1", "values": {"volume": 18.36, "a": 6.04}}, {"method": "OFR2", "program": "VASP 6.6.1", "values": {"volume": 18.39, "a": 6.043}}, {"method": "revTPSS", "program": "VASP 6.6.1", "values": {"volume": 18.26, "a": 6.029}}, {"method": "r²SCAN", "program": "our DFT code", "values": {"volume": 18.59, "a": 6.065}, "vCPU_hours": 0.039, "longest_run": "Our DFT code, r²SCAN single point (3 atoms, 6×6×6 k-mesh, spin-polarised): 5 s on 4 vCPUs (Intel Xeon)"}, {"method": "r²SCAN", "program": "VASP 6.6.1", "values": {"volume": 18.59, "a": 6.065}}, {"method": "r²SCAN+D3", "program": "our DFT code", "values": {"volume": 18.32, "a": 6.036}, "vCPU_hours": 0.041, "longest_run": "Our DFT code, r²SCAN+D3 single point (3 atoms, 6×6×6 k-mesh, spin-polarised): 6 s on 4 vCPUs (Intel Xeon)"}, {"method": "r²SCAN+D4", "program": "our DFT code", "values": {"volume": 18.46, "a": 6.051}, "vCPU_hours": 0.038, "longest_run": "Our DFT code, r²SCAN+D4 single point (3 atoms, 6×6×6 k-mesh, spin-polarised): 6 s on 4 vCPUs (Intel Xeon)"}, {"method": "r²SCAN+rVV10", "program": "our DFT code", "values": {"volume": 18.43, "a": 6.047}, "vCPU_hours": 0.046, "longest_run": "Our DFT code, r²SCAN+rVV10 single point (3 atoms, 6×6×6 k-mesh, spin-polarised): 6 s on 4 vCPUs (Intel Xeon)"}], "functionals with a Hubbard U": [{"method": "PBE+U", "program": "our DFT code", "values": {"volume": 18.83, "a": 6.091}, "vCPU_hours": 0.032, "longest_run": "Our DFT code, PBE+U single point (3 atoms, 6×6×6 k-mesh, spin-polarised): 4 s on 4 vCPUs (Intel Xeon)"}], "hybrid functionals": [{"method": "B3LYP", "program": "our DFT code", "values": {"volume": 19.03, "a": 6.112}, "vCPU_hours": 0.41, "longest_run": "Our DFT code, B3LYP single point (3 atoms, 5×5×5 k-mesh, spin-polarised): 26 s on 16 vCPUs (Intel Xeon)"}, {"method": "HSE06", "program": "our DFT code", "values": {"volume": 18.26, "a": 6.029}, "vCPU_hours": 0.5, "longest_run": "Our DFT code, HSE06 single point (3 atoms, 5×5×5 k-mesh, spin-polarised): 28 s on 16 vCPUs (Intel Xeon)"}, {"method": "HSE06+D3", "program": "our DFT code", "values": {"volume": 17.48, "a": 5.942}, "vCPU_hours": 0.4, "longest_run": "Our DFT code, HSE06+D3 relaxation (3 atoms, 5×5×5 k-mesh, 4 steps): 29 s on 16 vCPUs (Intel Xeon)"}, {"method": "HSEsol", "program": "our DFT code", "values": {"volume": 17.84, "a": 5.982}, "vCPU_hours": 1.1, "longest_run": "Our DFT code, HSEsol single point with band energies (3 atoms, 7×7×7 k-mesh, bands at 4 k-points): 81 s on 16 vCPUs (AMD EPYC)"}, {"method": "PBE0", "program": "our DFT code", "values": {"volume": 18.25, "a": 6.028}, "vCPU_hours": 0.41, "longest_run": "Our DFT code, PBE0 single point (3 atoms, 5×5×5 k-mesh, spin-polarised): 22 s on 16 vCPUs (Intel Xeon)"}, {"method": "r²SCAN0", "program": "our DFT code", "values": {"volume": 18.12, "a": 6.014}, "vCPU_hours": 0.74, "longest_run": "Our DFT code, r²SCAN0 relaxation (3 atoms, 5×5×5 k-mesh, spin-polarised, 4 steps): 34 s on 16 vCPUs (Intel Xeon)"}, {"method": "r²SCANh", "program": "our DFT code", "values": {"volume": 18.4, "a": 6.044}, "vCPU_hours": 0.44, "longest_run": "Our DFT code, r²SCANh single point with band energies (3 atoms, 7×7×7 k-mesh, bands at 4 k-points): 29 s on 16 vCPUs (Intel Xeon)"}]}, "without_a_value": [{"methods": ["AM05 in VASP"], "why": "It gave no result. The electrons did not reach self-consistency."}, {"methods": ["SCAN in VASP"], "why": "Our set-up doesn't run it."}]}